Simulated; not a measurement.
{"material": "amorphous Nb₀.₈Ta₀.₂O₂.₁₄N₀.₂₄ on Si", "family": "amorphous insulators on silicon, germanium and other cubic channels", "design": {"channel": "Si", "host": "Nb", "guest": "Ta", "share": 0.2, "nitrogen": 0.1}, "what": "one periodic stack of amorphous Nb₀.₈Ta₀.₂O₂.₁₄N₀.₂₄ and Si(001), with two interfaces", "formula": "Nb27Ta7N10O86Si88", "method": "A stack is periodic, with two abrupt interfaces on Si(001), and has no native oxide, interlayer, hydrogen or fixed charge. The insulator has just enough extra anions to take the electrons of the faces' cut bonds. The insulator was melted and quenched between the faces by the learned potential PET-MAD, with every mass set to 25 u, under restraints that keep the channel whole, its back bonds free of anions, the anions apart and the film unpolarised. Then r²SCAN relaxed it for up to about eight steps at one k-point, with the channel's inner planes held, and lined up the two sides by the potentials at their atoms. The insulator's edges are medians over 6 cells of the glass alone, which PET-MAD quenched and r²SCAN relaxed. They are from PBE0 with 1/ε∞ of exact exchange, in one snapshot of PET-MAD's zero-point and 300 K vibrations. The channel's edges are HSE06's at r²SCAN's lattice, with the valence edge raised as spin–orbit coupling raises r²SCAN's. The code is our DFT code, but for the channel's lattice and spin–orbit shift and the glass's ε∞, which are VASP's.", "check_against_measurements": {"summary": "This method failed its check, against internal photoemission from one group on 12 channels and photoemission from seven groups on silicon. Between channels, a change in the insulator's conduction edge over the channel's valence edge was 0.68 eV off (root mean square), where 0.5 was allowed and predicting no change gives 0.70. A change of insulator was 0.69 eV off for electrons, against 0.64, and 0.87 for holes, against 0.92. Without silica, both were about twice as far off as predicting no change. Against internal photoemission, the conduction edges of insulators other than silica lay 0.5 eV too low on silicon, on average, and 0.5 eV too high on germanium. Barriers for holes were 0.7 eV too high on average, and Al₂O₃'s and HfO₂'s on silicon 0.9 to 2.3 eV too high. Nine of the alloy channels weren't compared, SiGe among them. The channel's gap, which the barrier for electrons subtracts, is unchecked, as are the density, the permittivity and the bonds.", "properties": {}}, "caveats": ["The potential feels no long-range field, and it sets where the ions near the interface end up, and so the interface's dipole. Melting eight pairs again in r²SCAN moved their mean barriers by up to 0.7 eV, and the standard errors leave that out.", "A stack has a gap if r²SCAN gives it over 0.3 eV at its one k-point. The others are averaged in, and the mean is unsound if they are the majority.", "By our own rule, a cell is partly crystallised if its cations' strongest Bragg peak is over half a perfect crystal's. Glassy ones have 0.15 to 0.4 of it, and some lie between.", "The hybrid's gaps of these glasses can miss those of real films by about 2 eV either way. Silica's is 9.9 eV against a measured 8.9 (Afanas'ev and Stesmans, 2000)."], "this_stack": {"electron_barrier_ev": null, "hole_barrier_ev": null, "r2scan_gap_at_one_k_point_ev": 0.079}, "mean_of_all_stacks": {"electron_barrier_ev": null, "hole_barrier_ev": null, "percent_with_a_gap": 20.0}, "partly_crystallised": false, "strongest_bragg_peak_of_the_cations": 0.27, "mean_atom_of_the_channel_faces": {"bonds_to_insulator_anions": 2.0, "bonds_to_insulator_cations": 0.0, "bonds_along_the_face": 0.0, "share_with_under_four_bonds": 0.0}, "largest_force_left_ev_angstrom": 0.309, "quench_ps": 13.8, "structure_from_learned_potential": {"lattice_angstrom": [[10.88, 0.0, 0.0], [0.0, 10.88, 0.0], [0.0, 0.0, 34.51]], "sites_fractional": [["Si", 0.9616, 1.0, 0.3955], ["Si", 0.2683, 0.2861, 0.398], ["Si", 0.9718, 0.4579, 0.3955], ["Si", 0.2654, 0.7668, 0.3977], ["Si", 0.4744, 0.9725, 0.3989], ["Si", 0.7549, 0.266, 0.3947], ["Si", 0.4783, 0.4882, 0.3931], ["Si", 0.7708, 0.7817, 0.3969], ["Si", 0.123, 0.3727, 0.3534], ["Si", 0.3736, 0.1292, 0.3605], ["Si", 0.1182, 0.8817, 0.3606], ["Si", 0.3698, 0.6301, 0.3549], ["Si", 0.6235, 0.3811, 0.3549], ["Si", 0.8582, 0.1271, 0.3522], ["Si", 0.6209, 0.8749, 0.3564], ["Si", 0.8745, 0.6238, 0.3603], ["Si", 0.9975, 0.2461, 0.315], ["Si", 0.2476, 0.0032, 0.3187], ["Si", 0.0015, 0.7489, 0.3187], ["Si", 0.2478, 0.5008, 0.3154], ["Si", 0.4992, 0.2478, 0.3172], ["Si", 0.7419, 0.9961, 0.3144], ["Si", 0.5, 0.7494, 0.3157], ["Si", 0.7513, 0.5057, 0.3166], ["Si", 0.125, 0.125, 0.2758], ["Si", 0.375, 0.375, 0.2758], ["Si", 0.125, 0.625, 0.2758], ["Si", 0.375, 0.875, 0.2758], ["Si", 0.625, 0.125, 0.2758], ["Si", 0.875, 0.375, 0.2758], ["Si", 0.625, 0.625, 0.2758], ["Si", 0.875, 0.875, 0.2758], ["Si", 0.0, 0.0, 0.2364], ["Si", 0.25, 0.25, 0.2364], ["Si", 0.0, 0.5, 0.2364], ["Si", 0.25, 0.75, 0.2364], ["Si", 0.5, 0.0, 0.2364], ["Si", 0.75, 0.25, 0.2364], ["Si", 0.5, 0.5, 0.2364], ["Si", 0.75, 0.75, 0.2364], ["Si", 0.125, 0.375, 0.197], ["Si", 0.375, 0.125, 0.197], ["Si", 0.125, 0.875, 0.197], ["Si", 0.375, 0.625, 0.197], ["Si", 0.625, 0.375, 0.197], ["Si", 0.875, 0.125, 0.197], ["Si", 0.625, 0.875, 0.197], ["Si", 0.875, 0.625, 0.197], ["Si", 0.0, 0.25, 0.1576], ["Si", 0.25, 0.0, 0.1576], ["Si", 0.0, 0.75, 0.1576], ["Si", 0.25, 0.5, 0.1576], ["Si", 0.5, 0.25, 0.1576], ["Si", 0.75, 0.0, 0.1576], ["Si", 0.5, 0.75, 0.1576], ["Si", 0.75, 0.5, 0.1576], ["Si", 0.125, 0.125, 0.1182], ["Si", 0.375, 0.375, 0.1182], ["Si", 0.125, 0.625, 0.1182], ["Si", 0.375, 0.875, 0.1182], ["Si", 0.625, 0.125, 0.1182], ["Si", 0.875, 0.375, 0.1182], ["Si", 0.625, 0.625, 0.1182], ["Si", 0.875, 0.875, 0.1182], ["Si", 0.9985, 0.0021, 0.0792], ["Si", 0.248, 0.2523, 0.0786], ["Si", 0.9968, 0.5037, 0.0795], ["Si", 0.2496, 0.7513, 0.0787], ["Si", 0.5054, 0.994, 0.0786], ["Si", 0.7426, 0.2553, 0.0805], ["Si", 0.4976, 0.5016, 0.0775], ["Si", 0.7479, 0.7503, 0.077], ["Si", 0.1189, 0.3784, 0.0403], ["Si", 0.3784, 0.1244, 0.0427], ["Si", 0.122, 0.8774, 0.0401], ["Si", 0.3743, 0.6281, 0.0379], ["Si", 0.6196, 0.3736, 0.0383], ["Si", 0.8688, 0.131, 0.0438], ["Si", 0.6246, 0.8687, 0.0346], ["Si", 0.8746, 0.6265, 0.0381], ["Si", 0.9674, 0.2735, 0.0043], ["Si", 0.2701, 0.9857, 0.0046], ["Si", 0.0188, 0.7374, 0.9995], ["Si", 0.2216, 0.5252, 0.0025], ["Si", 0.5179, 0.2204, 0.0004], ["Si", 0.7375, 0.0251, 0.0023], ["Si", 0.4691, 0.7692, 0.9938], ["Si", 0.7644, 0.4801, 0.001], ["N", 0.0603, 0.462, 0.4376], ["O", 0.4024, 0.8504, 0.8362], ["N", 0.368, 0.3975, 0.4163], ["Nb", 0.4953, 0.6926, 0.5544], ["O", 0.6902, 0.5423, 0.9651], ["O", 0.6604, 0.1938, 0.6916], ["O", 0.3439, 0.9881, 0.6812], ["O", 0.9413, 0.266, 0.6914], ["Ta", 0.2089, 0.4657, 0.9099], ["O", 0.1525, 0.8025, 0.8155], ["O", 0.0248, 0.1908, 0.9701], ["O", 0.6649, 0.2196, 0.4297], ["Nb", 0.9471, 0.6087, 0.8665], ["O", 0.6277, 0.1213, 0.9914], ["O", 0.9757, 0.981, 0.825], ["O", 0.9927, 0.0915, 0.4314], ["O", 0.3367, 0.5153, 0.6507], ["O", 0.969, 0.8035, 0.9609], ["N", 0.5806, 0.9382, 0.6575], ["O", 0.4865, 0.7221, 0.9491], ["O", 0.7381, 0.9127, 0.7993], ["O", 0.1419, 0.9493, 0.7392], ["O", 0.2004, 0.2373, 0.4373], ["O", 0.8684, 0.3769, 0.9882], ["O", 0.8708, 0.2055, 0.8563], ["Ta", 0.0376, 0.8361, 0.7152], ["O", 0.7352, 0.7762, 0.9271], ["Nb", 0.1327, 0.1442, 0.928], ["O", 0.4909, 0.4709, 0.8025], ["O", 0.8618, 0.068, 0.7186], ["O", 0.2682, 0.4423, 0.5792], ["Nb", 0.2487, 0.2085, 0.8367], ["O", 0.2171, 0.0225, 0.8317], ["O", 0.9747, 0.7978, 0.8821], ["O", 0.7568, 0.5327, 0.4877], ["O", 0.2363, 0.8385, 0.8925], ["N", 0.1959, 0.4896, 0.7566], ["Nb", 0.6712, 0.0777, 0.6481], ["Nb", 0.0957, 0.3878, 0.7264], ["O", 0.3162, 0.6973, 0.5444], ["Nb", 0.4161, 0.8991, 0.6381], ["O", 0.3185, 0.6012, 0.8214], ["O", 0.6977, 0.7374, 0.4355], ["Nb", 0.0241, 0.2625, 0.4483], ["O", 0.4418, 0.2861, 0.576], ["O", 0.4045, 0.2105, 0.7128], ["O", 0.0633, 0.6064, 0.5205], ["Ta", 0.1124, 0.8998, 0.8593], ["O", 0.3362, 0.6034, 0.8967], ["Nb", 0.4225, 0.5026, 0.8569], ["O", 0.7575, 0.6, 0.7484], ["O", 0.5183, 0.3599, 0.6519], ["Nb", 0.4124, 0.792, 0.8957], ["O", 0.5447, 0.1752, 0.8774], ["Nb", 0.8136, 0.2363, 0.7354], ["O", 0.4616, 0.0789, 0.5197], ["O", 0.3624, 0.0293, 0.6025], ["O", 0.5267, 0.0139, 0.4411], ["Nb", 0.8239, 0.0385, 0.829], ["O", 0.3659, 0.8785, 0.9911], ["O", 0.9615, 0.702, 0.4467], ["Ta", 0.8598, 0.8839, 0.9224], ["O", 0.1755, 0.2381, 0.7334], ["Nb", 0.9213, 0.3094, 0.818], ["O", 0.5307, 0.5401, 0.4362], ["Nb", 0.1993, 0.6152, 0.6527], ["O", 0.0888, 0.2537, 0.8173], ["Nb", 0.3043, 0.8723, 0.7941], ["O", 0.3621, 0.2299, 0.803], ["O", 0.9786, 0.9096, 0.672], ["Ta", 0.4051, 0.4449, 0.4725], ["Nb", 0.4669, 0.1212, 0.57], ["O", 0.4881, 0.8223, 0.5894], ["Nb", 0.4462, 0.1248, 0.9129], ["O", 0.549, 0.7073, 0.8771], ["O", 0.7891, 0.9792, 0.8799], ["O", 0.0822, 0.5772, 0.9025], ["O", 0.861, 0.8957, 0.4083], ["O", 0.7608, 0.4201, 0.8136], ["Nb", 0.964, 0.0977, 0.6749], ["O", 0.3495, 0.0079, 0.7624], ["O", 0.4824, 0.3044, 0.4884], ["Ta", 0.3478, 0.561, 0.7693], ["O", 0.114, 0.3189, 0.9138], ["O", 0.938, 0.3627, 0.7567], ["Nb", 0.2646, 0.0846, 0.7182], ["O", 0.1227, 0.6319, 0.9898], ["O", 0.901, 0.7964, 0.7444], ["N", 0.5208, 0.5563, 0.5877], ["O", 0.4645, 0.9453, 0.9139], ["O", 0.8426, 0.0774, 0.6351], ["O", 0.2231, 0.694, 0.437], ["Nb", 0.4245, 0.4354, 0.6079], ["O", 0.9839, 0.4633, 0.8396], ["O", 0.1123, 0.4736, 0.6785], ["O", 0.6663, 0.3518, 0.7414], ["O", 0.8964, 0.694, 0.8183], ["O", 0.3428, 0.7345, 0.7589], ["Nb", 0.6563, 0.6084, 0.9141], ["O", 0.2303, 0.057, 0.965], ["Nb", 0.7812, 0.746, 0.7844], ["O", 0.3165, 0.7603, 0.6479], ["O", 0.2605, 0.4842, 0.4994], ["O", 0.7005, 0.1194, 0.5032], ["N", 0.2829, 0.1513, 0.8939], ["O", 0.2677, 0.463, 0.9618], ["Ta", 0.5216, 0.3269, 0.7048], ["O", 0.8091, 0.9948, 0.9622], ["O", 0.1349, 0.1002, 0.6756], ["O", 0.1272, 0.7043, 0.6965], ["O", 0.4576, 0.2365, 0.9578], ["Nb", 0.6608, 0.4987, 0.7809], ["O", 0.1352, 0.6282, 0.6032], ["N", 0.3046, 0.3821, 0.8672], ["Nb", 0.2018, 0.5739, 0.5504], ["O", 0.4883, 0.5681, 0.5045], ["O", 0.9995, 0.2676, 0.4969], ["Nb", 0.0827, 0.6137, 0.4628], ["O", 0.4596, 0.4729, 0.7294], ["O", 0.6425, 0.6614, 0.8057], ["Nb", 0.6442, 0.6349, 0.4768], ["O", 0.0439, 0.0225, 0.9021], ["N", 0.8056, 0.5677, 0.8909], ["O", 0.5599, 0.4779, 0.8919], ["N", 0.8147, 0.1778, 0.786], ["O", 0.6282, 0.7422, 0.5225], ["O", 0.3715, 0.8671, 0.4095], ["N", 0.8824, 0.3372, 0.4124], ["Nb", 0.5789, 0.1495, 0.4736], ["O", 0.6172, 0.1194, 0.5982]]}, "structure_after_r2scan": {"lattice_angstrom": [[10.88, 0.0, 0.0], [0.0, 10.88, 0.0], [0.0, 0.0, 34.51]], "sites_fractional": [["Si", 0.966, 0.0004, 0.3939], ["Si", 0.2743, 0.2852, 0.3974], ["Si", 0.9775, 0.4602, 0.3951], ["Si", 0.2695, 0.7679, 0.3962], ["Si", 0.4796, 0.9723, 0.3973], ["Si", 0.7621, 0.267, 0.3921], ["Si", 0.4843, 0.4871, 0.3908], ["Si", 0.7747, 0.7828, 0.3943], ["Si", 0.1276, 0.3746, 0.3534], ["Si", 0.3776, 0.1292, 0.3601], ["Si", 0.1215, 0.8827, 0.3599], ["Si", 0.3729, 0.6301, 0.3542], ["Si", 0.6287, 0.3817, 0.3532], ["Si", 0.863, 0.1267, 0.3508], ["Si", 0.6236, 0.8757, 0.3551], ["Si", 0.879, 0.6251, 0.3597], ["Si", 0.0007, 0.2485, 0.3147], ["Si", 0.2502, 0.0038, 0.3182], ["Si", 0.0036, 0.7508, 0.3181], ["Si", 0.2502, 0.5015, 0.3148], ["Si", 0.5009, 0.2487, 0.3166], ["Si", 0.7442, 0.9974, 0.3136], ["Si", 0.5014, 0.7502, 0.315], ["Si", 0.7547, 0.5079, 0.3158], ["Si", 0.125, 0.125, 0.2758], ["Si", 0.375, 0.375, 0.2758], ["Si", 0.125, 0.625, 0.2758], ["Si", 0.375, 0.875, 0.2758], ["Si", 0.625, 0.125, 0.2758], ["Si", 0.875, 0.375, 0.2758], ["Si", 0.625, 0.625, 0.2758], ["Si", 0.875, 0.875, 0.2758], ["Si", 0.0, 0.0, 0.2364], ["Si", 0.25, 0.25, 0.2364], ["Si", 0.0, 0.5, 0.2364], ["Si", 0.25, 0.75, 0.2364], ["Si", 0.5, 0.0, 0.2364], ["Si", 0.75, 0.25, 0.2364], ["Si", 0.5, 0.5, 0.2364], ["Si", 0.75, 0.75, 0.2364], ["Si", 0.125, 0.375, 0.197], ["Si", 0.375, 0.125, 0.197], ["Si", 0.125, 0.875, 0.197], ["Si", 0.375, 0.625, 0.197], ["Si", 0.625, 0.375, 0.197], ["Si", 0.875, 0.125, 0.197], ["Si", 0.625, 0.875, 0.197], ["Si", 0.875, 0.625, 0.197], ["Si", 0.0, 0.25, 0.1576], ["Si", 0.25, 0.0, 0.1576], ["Si", 0.0, 0.75, 0.1576], ["Si", 0.25, 0.5, 0.1576], ["Si", 0.5, 0.25, 0.1576], ["Si", 0.75, 0.0, 0.1576], ["Si", 0.5, 0.75, 0.1576], ["Si", 0.75, 0.5, 0.1576], ["Si", 0.125, 0.125, 0.1182], ["Si", 0.375, 0.375, 0.1182], ["Si", 0.125, 0.625, 0.1182], ["Si", 0.375, 0.875, 0.1182], ["Si", 0.625, 0.125, 0.1182], ["Si", 0.875, 0.375, 0.1182], ["Si", 0.625, 0.625, 0.1182], ["Si", 0.875, 0.875, 0.1182], ["Si", 0.9991, 0.0009, 0.0785], ["Si", 0.2498, 0.2506, 0.0785], ["Si", 0.9992, 0.5012, 0.0792], ["Si", 0.2509, 0.7496, 0.0785], ["Si", 0.5068, 0.9932, 0.0786], ["Si", 0.7454, 0.2516, 0.0797], ["Si", 0.4993, 0.4996, 0.077], ["Si", 0.7497, 0.7492, 0.0769], ["Si", 0.1202, 0.3742, 0.0393], ["Si", 0.3813, 0.1233, 0.0421], ["Si", 0.1237, 0.8751, 0.0393], ["Si", 0.3745, 0.6253, 0.0369], ["Si", 0.6219, 0.3707, 0.0374], ["Si", 0.8697, 0.127, 0.0411], ["Si", 0.6264, 0.8681, 0.0341], ["Si", 0.8782, 0.6261, 0.0379], ["Si", 0.9691, 0.2714, 0.0023], ["Si", 0.2747, 0.982, 0.0049], ["Si", 0.0226, 0.734, 0.9984], ["Si", 0.221, 0.5223, 0.0019], ["Si", 0.5208, 0.2172, 0.9993], ["Si", 0.7364, 0.0217, 0.9996], ["Si", 0.4713, 0.7685, 0.9943], ["Si", 0.7706, 0.4777, 0.0019], ["N", 0.0655, 0.4659, 0.437], ["O", 0.4224, 0.8446, 0.8351], ["N", 0.3786, 0.3938, 0.4146], ["Nb", 0.5336, 0.6655, 0.5544], ["O", 0.6996, 0.5454, 0.9656], ["O", 0.6825, 0.1816, 0.6888], ["O", 0.395, 0.9744, 0.6818], ["O", 0.989, 0.2316, 0.6902], ["Ta", 0.2222, 0.4583, 0.9086], ["O", 0.1733, 0.7945, 0.8151], ["O", 0.0236, 0.1936, 0.9659], ["O", 0.6706, 0.2173, 0.4263], ["Nb", 0.9541, 0.6023, 0.8647], ["O", 0.6258, 0.1154, 0.9858], ["O", 0.9936, 0.97, 0.8224], ["O", 0.9978, 0.0926, 0.4296], ["O", 0.3679, 0.4957, 0.6489], ["O", 0.9744, 0.7986, 0.9587], ["N", 0.6338, 0.9125, 0.659], ["O", 0.4937, 0.7208, 0.949], ["O", 0.7511, 0.9163, 0.7941], ["O", 0.1781, 0.935, 0.7396], ["O", 0.2072, 0.2384, 0.4372], ["O", 0.8717, 0.3762, 0.9861], ["O", 0.8793, 0.2041, 0.8467], ["Ta", 0.0714, 0.816, 0.7203], ["O", 0.7475, 0.77, 0.92], ["Nb", 0.1389, 0.1381, 0.9272], ["O", 0.5205, 0.4675, 0.8059], ["O", 0.8572, 0.0489, 0.7014], ["O", 0.2951, 0.4272, 0.5774], ["Nb", 0.2648, 0.2056, 0.8376], ["O", 0.2323, 0.0159, 0.8309], ["O", 0.9908, 0.7884, 0.8792], ["O", 0.7789, 0.5156, 0.477], ["O", 0.2557, 0.83, 0.8915], ["N", 0.2484, 0.4728, 0.7531], ["Nb", 0.7279, 0.0495, 0.6516], ["Nb", 0.1377, 0.3724, 0.7261], ["O", 0.3543, 0.6854, 0.5449], ["Nb", 0.4669, 0.869, 0.641], ["O", 0.3383, 0.5906, 0.8212], ["O", 0.7033, 0.7367, 0.4334], ["Nb", 0.0307, 0.2625, 0.447], ["O", 0.4596, 0.2509, 0.5813], ["O", 0.4352, 0.2045, 0.7105], ["O", 0.0958, 0.6092, 0.5223], ["Ta", 0.1301, 0.8926, 0.8586], ["O", 0.3483, 0.5911, 0.8968], ["Nb", 0.4447, 0.4942, 0.8582], ["O", 0.7925, 0.5926, 0.7464], ["O", 0.5517, 0.3544, 0.6506], ["Nb", 0.4298, 0.7839, 0.8972], ["O", 0.5497, 0.1745, 0.8783], ["Nb", 0.8455, 0.2192, 0.7264], ["O", 0.5102, 0.0656, 0.5234], ["O", 0.4109, 0.9876, 0.603], ["O", 0.5368, 0.0086, 0.4396], ["Nb", 0.8446, 0.0347, 0.8253], ["O", 0.37, 0.8786, 0.9878], ["O", 0.9711, 0.7055, 0.4498], ["Ta", 0.8716, 0.8807, 0.9199], ["O", 0.2098, 0.2179, 0.7309], ["Nb", 0.9414, 0.3122, 0.8101], ["O", 0.5418, 0.5353, 0.4338], ["Nb", 0.2355, 0.6, 0.655], ["O", 0.109, 0.2575, 0.8155], ["Nb", 0.3259, 0.8682, 0.794], ["O", 0.3787, 0.2172, 0.8039], ["O", 0.0121, 0.8876, 0.6765], ["Ta", 0.425, 0.4344, 0.4706], ["Nb", 0.5137, 0.0935, 0.5744], ["O", 0.5344, 0.7821, 0.5943], ["Nb", 0.4564, 0.1201, 0.9143], ["O", 0.5571, 0.6875, 0.875], ["O", 0.8089, 0.9756, 0.8756], ["O", 0.0947, 0.5646, 0.8974], ["O", 0.8651, 0.8959, 0.4065], ["O", 0.7753, 0.4075, 0.8038], ["Nb", 0.0071, 0.0686, 0.6682], ["O", 0.383, 0.0017, 0.7622], ["O", 0.5002, 0.2931, 0.4866], ["Ta", 0.3886, 0.5596, 0.7712], ["O", 0.1285, 0.3083, 0.9088], ["O", 0.9746, 0.3562, 0.7517], ["Nb", 0.3066, 0.0695, 0.7168], ["O", 0.124, 0.6281, 0.9867], ["O", 0.9328, 0.7882, 0.7499], ["N", 0.5569, 0.5188, 0.5827], ["O", 0.4826, 0.939, 0.911], ["O", 0.8986, 0.0566, 0.6267], ["O", 0.2286, 0.6959, 0.4358], ["Nb", 0.4493, 0.4121, 0.6054], ["O", 0.9904, 0.4694, 0.8317], ["O", 0.1468, 0.4531, 0.6777], ["O", 0.7144, 0.3492, 0.732], ["O", 0.8642, 0.6905, 0.8225], ["O", 0.3672, 0.7309, 0.7592], ["Nb", 0.6737, 0.5975, 0.9139], ["O", 0.2297, 0.0551, 0.9659], ["Nb", 0.7829, 0.748, 0.7811], ["O", 0.3604, 0.7387, 0.6547], ["O", 0.2847, 0.4778, 0.4997], ["O", 0.7344, 0.109, 0.4953], ["N", 0.2926, 0.1371, 0.8942], ["O", 0.268, 0.4562, 0.9614], ["Ta", 0.5586, 0.3147, 0.7017], ["O", 0.8073, 0.985, 0.9591], ["O", 0.178, 0.072, 0.6718], ["O", 0.1535, 0.6834, 0.6992], ["O", 0.4565, 0.2401, 0.9572], ["Nb", 0.6779, 0.4919, 0.7703], ["O", 0.177, 0.6181, 0.6058], ["N", 0.3235, 0.3737, 0.8667], ["Nb", 0.2353, 0.5656, 0.5493], ["O", 0.5138, 0.5562, 0.5021], ["O", 0.0037, 0.2661, 0.4956], ["Nb", 0.0931, 0.6154, 0.4636], ["O", 0.5188, 0.4669, 0.7328], ["O", 0.6277, 0.6682, 0.7865], ["Nb", 0.666, 0.6227, 0.4731], ["O", 0.0535, 0.0119, 0.9006], ["N", 0.8223, 0.5471, 0.8919], ["O", 0.5764, 0.4643, 0.8944], ["N", 0.8549, 0.1601, 0.7753], ["O", 0.6646, 0.7152, 0.5227], ["O", 0.3755, 0.8683, 0.4077], ["N", 0.8893, 0.3378, 0.4099], ["Nb", 0.6016, 0.1402, 0.4712], ["O", 0.6628, 0.1072, 0.6032]]}, "definitions": "The barrier for holes is the channel's valence edge less the insulator's, and that for electrons is the insulator's conduction edge less the channel's. By our own rule, the glass's valence edge passes over one filled level for every 20 anions, which in oxides usually puts it 0.2 to 0.7 eV under the highest, and with nitrogen can put it further. Its conduction edge passes over up to as many empty levels that are spread over fewer than ten atoms.", "notes_on_the_results": {"why_null": "Most of this design's stacks have no gap, so charge can cross their interfaces and pin the line-up. The mean barriers are left null, as are those of each stack with no gap."}, "run_times": ["r²SCAN and HSE06 on the channel's crystal in our DFT code (8 atoms): 26 s on 16 vCPUs (Intel Xeon).", "melt, quench and vibrations of the glass with PET-MAD, 6 runs (101 atoms): 965 to 2,262 s each on 4 vCPUs (AMD EPYC, Intel Xeon).", "r²SCAN relaxation of the glass in our DFT code, 6 runs (101 atoms): 347 to 803 s each on 16 vCPUs (AMD EPYC, Intel Xeon).", "levels of the glass in our DFT code, once with HSE06 and twice with dielectric-dependent PBE0, 6 runs (101 atoms): 312 to 714 s each on 16 vCPUs (AMD EPYC, Intel Xeon).", "melt and quench of the insulator on the channel with PET-MAD, 10 runs (218 atoms): 472 to 1,158 s each on 16 vCPUs (AMD EPYC, Intel Xeon).", "r²SCAN relaxation of the stack in our DFT code, 10 runs (218 atoms): 178 to 556 s each on 16 vCPUs (AMD EPYC, Intel Xeon)."]}